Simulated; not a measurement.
{"formula": "Bi2(SeO3)3", "space_group": "P2_1/c", "property": "pair of antisites", "of": {"defect": "O and Se on each other's sites", "ends_as": "another defect, in which an exchanged atom lies far from the site that it was given", "charge": 0}, "method": {"name": "r²SCAN supercell, relaxed in a fixed cell", "program": "dft", "known_error": "It wasn't checked against measurement; in seven tests a larger cell changed it by up to 0.34 eV, and may change it by more where the two atoms aren't neighbours or leave their sites."}, "notes": ["Two nearby atoms of unlike elements, from among O and Se, were exchanged in a supercell of 112 atoms that repeats every 9.5 Å, and all atoms were relaxed in the fixed cell.", "Only the neutral defect was calculated, though in a crystal with a gap a charged one may cost less.", "An element's sites are numbered in the order in which the structure lists them.", "The values leave out spin–orbit coupling.", "The remaining notes are on the crystal's structure and ground state.", "With spin–orbit coupling a gap in r²SCAN is usually too narrow, so it needn't be nearer the real one than the gap without."], "caution": "Some of these results are doubtful; see the notes after them.", "structure": {"cell": {"a": 13.543, "b": 4.735, "c": 15.402, "beta": 117.67}, "sites": [["Bi", "4e", 0.1534, 0.1377, 0.3439], ["Bi", "4e", 0.3313, 0.1332, 0.6887], ["Se", "4e", 0.0682, 0.7165, 0.1234], ["Se", "4e", 0.3293, 0.6224, 0.5185], ["Se", "4e", 0.4286, 0.5934, 0.8673], ["O", "4e", 0.0452, 0.6505, 0.7181], ["O", "4e", 0.057, 0.0506, 0.4326], ["O", "4e", 0.1567, 0.0551, 0.6827], ["O", "4e", 0.2131, 0.7039, 0.4109], ["O", "4e", 0.288, 0.6789, 0.6061], ["O", "4e", 0.2976, 0.0359, 0.293], ["O", "4e", 0.3179, 0.2377, 0.0102], ["O", "4e", 0.4127, 0.5573, 0.3395], ["O", "4e", 0.4892, 0.0337, 0.3003]], "relaxed_in": "r²SCAN", "starting_structure": "a measured one from the Crystallography Open Database"}, "values": {"energy_to_exchange_two_nearby_atoms_eV": 5.88}, "ground_state": {"method": "r²SCAN", "program": "dft", "energy_above_hull_meV_per_atom": 0, "magnetic_order": "none"}, "notes_on_the_results": {"notes": ["The cheapest pair is O3–Se3 (4.29 Å), whose exchange takes 5.88 eV.", "The exchanged Se ends 1.3 Å from the site that it was given, so the energy is that of what the swap turns into, and not of a plain pair of antisites. The distances that shorten by 0.4 Å or more, to under 3.6 Å, are 1 O–Se from 2.70 to 1.81 Å, 1 Se–Se from 3.63 to 3.22 Å, 1 O–Se from 3.44 to 2.54 Å, 1 Se–Se from 4.33 to 3.33 Å, 2 Bi–O from 3.98 to 3.51 Å, 1 O–Se from 3.90 to 3.35 Å and 8 more, which may include new bonds. Besides, 2 Se and 2 O move by 0.6 to 1.7 Å.", "The crystal's gap in r²SCAN is 3.98 eV, and the swap leaves 4.0 electrons in it, about 0.9 eV above the valence band. Its empty levels lie down to about 0.2 eV under the conduction band, and further filled levels lie up to about 0.2 eV above the valence band.", "A learned potential (PET-OMat) finds the crystal itself ready to distort, which may be its own error, so DFT started from the undistorted crystal. Other minima weren't looked for, and one may be lower. Also relaxed: O2–Se2 (3.86 Å), 0.04 eV higher; O8–Se3 (1.70 Å), 0.20 eV higher; O2–Se1 (1.70 Å), 0.27 eV higher; O6–Se3 (1.72 Å), 0.39 eV higher; O5–Se2 (1.70 Å), 0.43 eV higher; O9–Se3 (1.70 Å), 0.52 eV higher; O7–Se2 (1.71 Å), 0.57 eV higher; O4–Se2 (1.72 Å), 0.61 eV higher; O1–Se1 (1.74 Å), 0.75 eV higher; O3–Se1 (1.71 Å), 0.77 eV higher; O4–Se1 (4.34 Å), 0.81 eV higher; O2–Se3 (5.61 Å), 1.13 eV higher; and 30 more. The relaxation kept any symmetry that the pair has, which may be all that stops its atoms from going back.", "The remaining notes are on the crystal's structure and ground state.", "The ground state's band edges weren't searched for again with spin–orbit coupling, so its gap with that may be too wide.", "Without spin–orbit coupling, a wide gap in r²SCAN of an oxide of Bi is typically within about 10% of the measured edge of absorption."]}, "run_times": {"this_property": ["The learned potential PET-OMat, relaxations of a supercell with an antisite pair (112 atoms, 43 defect positions): 5.0 min on 16 vCPUs (Intel Xeon).", "r²SCAN relaxation in a fixed cell, 55 runs (112 atoms, 4 k-points): from 79 s (7 steps) to 8.8 min (21 steps) on 16 vCPUs, summing to 3.1 h.", "r²SCAN single point, 91 runs: from 27 s (56 atoms, 24 k-points) to 3.6 min (112 atoms, 4 k-points, spin-polarised) on 16 vCPUs, summing to 2.1 h.", "r²SCAN single point (56 atoms, 8 k-points): 28 s on 4 vCPUs (AMD EPYC).", "Together these used 86 vCPU-hours.", "Its runs, timed or not, include those on the perfect crystal."]}}